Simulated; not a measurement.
{"formula": "Ta2Fe3Ir", "space_group": "P6_3/mmc", "property": "relaxed structure and formation energy", "method": {"name": "r²SCAN", "program": "our DFT code", "known_error": "On magnetic metals in our tests, it missed measured formation enthalpies by 0.08 eV per atom and volumes by 2% on average. Its competing phases and elements may have used any of our builds. Put on one zero, their energies agreed within 0.13 meV per atom in nine of ten, but about one magnetic run in fifty ended in another state."}, "notes": ["A learned potential took the relaxation's first steps, and DFT finished it. No distortion of lower symmetry was looked for, except any that an order of spins or orbitals brings, so the crystal may be unstable against one.", "The values with spin–orbit coupling rest on a further run, with no atom moved and the spins started along c. All the others leave it out. In our tests on six compounds, our DFT code and VASP differed by 0.01 eV per atom on average in the coupling's effect on the formation energy.", "The hull is built from a list of measured and predicted phases of these elements, in the same method. Most of those were relaxed by a learned potential and then loosely by DFT, which in a few left the potential's cell as it was.", "In our tests the cohesive energies of 22 transition metals missed by 0.4 eV per atom on average, and a compound carries its elements' errors in proportion.", "The states at the Fermi level are averaged over about 0.1 eV.", "The formation energy is relative to bcc Ta, ferromagnetic bcc Fe and fcc Ir.", "Our list of phases has no other structure of this formula, so none was compared.", "r²SCAN puts the magnetic metals Cr, Fe and Co too low in energy beside many of their compounds, so one that has been made can seem unstable, most of all where that element is among its competing phases. In our tests, the formation energies of CoSb, Co₂P, Zr₂Co, HfCo₂, FeGe, FeSi and Cr₃Si lay about 0.1 to 0.2 eV per atom above measured ones, but those of Pt's alloys with Cr or Fe (CrPt₃, FePt, FePt₃ and Fe₃Pt) lay about as far below.", "r²SCAN can give a metal moments that are too large, or that the real one lacks, and can choose the wrong order."], "values": {"formation_energy_eV_per_atom": -0.239, "energy_above_hull_meV_per_atom": 51, "cohesive_energy_eV_per_atom": 6.41, "band_gap_eV": 0.0, "states_at_fermi_level_per_eV_per_atom": 0.82, "unenhanced_sommerfeld_coefficient_mJ_per_K2_per_mol_of_atoms": 1.93, "density_g_per_cm3": 14.16, "volume_Å3_per_atom": 14.1, "magnetic_order": "antiferromagnetic", "kind_of_order_is_decided_in_this_method": true, "net_moment_μB_per_formula_unit": 0.0, "formation_energy_with_spin_orbit_eV_per_atom": -0.252, "band_gap_with_spin_orbit_eV": 0.0, "states_at_fermi_level_with_spin_orbit_per_eV_per_atom": 0.83, "dimensions_of_bonding": 3, "is_polar": false, "nearest_neighbours_Å": {"Fe–Fe": 2.35, "Fe–Ir": 2.51, "Ta–Fe": 2.85}, "neighbours": {"Ta": "9 Fe (3 at 2.85 and 6 at 2.91 Å), 3 Ir at 2.87 Å and 4 Ta (3 at 2.98 and 1 at 3.13 Å)", "Fe": "4 Fe (2 at 2.35 and 2 at 2.55 Å), 2 Ir at 2.51 Å and 6 Ta (2 at 2.85 and 4 at 2.91 Å) [icosahedron]", "Ir": "6 Fe at 2.51 Å and 6 Ta at 2.87 Å [icosahedron]"}, "lowest_mixture_of_other_formulas": [{"formula": "Fe", "share_of_atoms": 0.5}, {"formula": "Ta3Ir", "space_group": "Pm-3n", "share_of_atoms": 0.333, "formation_energy_eV_per_atom": -0.542, "structure_is_by_analogy": true}, {"formula": "TaIr", "space_group": "Cmcm", "share_of_atoms": 0.167, "formation_energy_eV_per_atom": -0.652, "structure_is_by_analogy": true}], "energy_above_that_mixture_meV_per_atom": 51}, "structure": {"cell": {"a": 4.898, "c": 8.146}, "sites": [["Ta", "4f", "1/3", "2/3", 0.0579], ["Fe", "6h", 0.8265, 0.653, 0.25], ["Ir", "2a", 0, 0, 0]], "relaxed_in": "r²SCAN", "before_relaxation": {"source": "a calculated one from the Alexandria database", "space_group": "P6_3/mmc", "cell": {"a": 4.805, "c": 8.249}, "sites": [["Ta", "4f", "1/3", "2/3", 0.0739], ["Fe", "6h", 0.8278, 0.6556, 0.25], ["Ir", "2a", 0, 0, 0]]}}, "notes_on_the_results": {"notes": ["The TaIr in the mixture lies 11 meV per atom below a measured form, which is in space group Pmma (COD 1523600)."]}, "run_times": {"relaxation_and_ground_state": ["The learned potential PET-OMat, first guess at the structure, which DFT may not use (12 atoms): 13 s on 4 vCPUs (AMD EPYC).", "Our DFT code, r²SCAN single point, 5 runs (12 atoms): from 11 s (320 k-points, light settings) to 25 s (384 k-points, spin-polarised, light settings) on 4 vCPUs, summing to 88 s.", "Our DFT code, r²SCAN single point, 14 runs (spin-polarised): from 11 s (12 atoms, 320 k-points, light settings) to 59 s (24 atoms, 300 k-points) on 16 vCPUs (AMD EPYC), summing to 4.8 min.", "Our DFT code, r²SCAN relaxation, 4 runs (spin-polarised): from 22 s (12 atoms, 320 k-points, 8 steps) to 63 s (24 atoms, 128 k-points, 6 steps) on 16 vCPUs (AMD EPYC), summing to 2.6 min.", "Our DFT code, r²SCAN single point with band energies (12 atoms, 600 k-points, bands at 128 k-points, spin-polarised): 44 s on 16 vCPUs (Intel Xeon).", "Our DFT code, r²SCAN single point with density of states (12 atoms, 144 k-points, 1,152-point k-mesh for the density of states, spin-polarised): 18 s on 16 vCPUs (AMD EPYC).", "Our DFT code, r²SCAN+SOC single point with density of states (12 atoms, 144 k-points, 1,152-point k-mesh for the density of states): 52 s on 16 vCPUs (AMD EPYC).", "Together these used 2.6 vCPU-hours."]}}